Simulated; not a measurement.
{"formula": "Nb6CoSn2", "space_group": "P-62m", "property": "relaxed structure and formation energy", "method": {"name": "r²SCAN", "program": "dft", "known_error": "On magnetic metals in our tests, it missed measured formation enthalpies by 0.08 eV per atom and volumes by 2% on average. Its competing phases and elements may have used any of our builds. Put on one zero, their energies agreed within 0.13 meV per atom in nine of ten, but about one magnetic run in fifty ended in another state."}, "notes": ["A learned potential took the relaxation's first steps, and DFT finished it. No distortion of lower symmetry was looked for, except any that an order of spins or orbitals brings, so the crystal may be unstable against one.", "The values with spin–orbit coupling rest on a further run, with no atom moved and the spins started along c. All the others leave it out.", "The hull is built from a list of measured and predicted phases of these elements, in the same method. Most of those were relaxed by a learned potential and then loosely by DFT, which in a few left the potential's cell as it was.", "In our tests the cohesive energies of 22 transition metals missed by 0.4 eV per atom on average, and a compound carries its elements' errors in proportion.", "The states at the Fermi level are averaged over about 0.1 eV.", "A label such as Nb1 counts that element's sites, in the structure's order.", "Our list of phases has no other structure of this formula, so none was compared.", "r²SCAN puts the magnetic metals Cr, Fe and Co too low in energy beside many of their compounds, so one that has been made can seem unstable, most of all where that element is among its competing phases. In our tests, the formation energies of CoSb, Co₂P, Zr₂Co, HfCo₂, FeGe, FeSi and Cr₃Si lay about 0.1 to 0.2 eV per atom above measured ones, but those of Pt's alloys with Cr or Fe (CrPt₃, FePt, FePt₃ and Fe₃Pt) lay about as far below. r²SCAN puts grey tin, the reference for Sn, about 0.1 eV per atom too far below white tin, the metal (against the real difference in Mehl et al., arXiv:2010.07168). So a metal's formation energy can be about 0.1 eV too high for each Sn atom, as our fit to measured intermetallics also finds, with a wide scatter. That changes its energy above the hull only where elemental Sn is a competing phase."], "caution": "Some of these results are doubtful; see the notes after them.", "structure": {"cell": {"a": 7.413, "c": 3.449}, "sites": [["Nb", "3f", 0.3864, 0, 0], ["Nb", "3g", 0.759, 0, 0.5], ["Co", "1a", 0, 0, 0], ["Sn", "2d", "1/3", "2/3", 0.5]], "relaxed_in": "r²SCAN", "before_relaxation": {"source": "a calculated one from the Alexandria database", "space_group": "P-62m", "cell": {"a": 7.456, "c": 3.46}, "sites": [["Nb", "3f", 0.3839, 0, 0], ["Nb", "3g", 0.7587, 0, 0.5], ["Co", "1a", 0, 0, 0], ["Sn", "2d", "1/3", "2/3", 0.5]]}}, "values": {"formation_energy_eV_per_atom": -0.116, "energy_above_hull_meV_per_atom": 104, "cohesive_energy_eV_per_atom": 5.65, "band_gap_eV": 0.0, "states_at_fermi_level_per_eV_per_atom": 0.48, "unenhanced_sommerfeld_coefficient_mJ_per_K2_per_mol_of_atoms": 1.14, "density_g_per_cm3": 8.64, "volume_Å3_per_atom": 18.24, "magnetic_order": "antiferromagnetic", "kind_of_order_is_decided_in_this_method": true, "net_moment_μB_per_formula_unit": 0.0, "formation_energy_with_spin_orbit_eV_per_atom": -0.119, "band_gap_with_spin_orbit_eV": 0.0, "states_at_fermi_level_with_spin_orbit_per_eV_per_atom": 0.49, "dimensions_of_bonding": 3, "is_polar": false, "nearest_neighbours_Å": {"Nb–Co": 2.48, "Nb–Sn": 2.87}, "neighbours": {"Nb1": "1 Co at 2.86 Å, 4 Sn at 2.87 Å and 8 Nb (4 at 3.04, 2 at 3.26 and 2 at 3.45 Å)", "Nb2": "2 Co at 2.48 Å (88° apart), 2 Sn at 2.87 Å and 10 Nb at 3.04 to 3.45 Å", "Co": "9 Nb (6 at 2.48 and 3 at 2.86 Å)", "Sn": "9 Nb at 2.87 Å"}, "shortest_distances_of_other_pairs_Å": {"Co–Co": 3.45, "Sn–Sn": 3.45}, "lowest_mixture_of_other_formulas": [{"formula": "Nb3Sn", "space_group": "Pm-3n", "share_of_atoms": 0.741, "formation_energy_eV_per_atom": -0.226, "structure_is_from": "the Materials Project"}, {"formula": "NbCo", "space_group": "Pm-3m", "share_of_atoms": 0.148, "formation_energy_eV_per_atom": -0.127, "structure_is_from": "the Materials Project"}, {"formula": "NbCoSn", "space_group": "F-43m", "share_of_atoms": 0.111, "formation_energy_eV_per_atom": -0.299, "structure_is_from": "the Materials Project"}], "energy_above_that_mixture_meV_per_atom": 104}, "notes_on_the_results": {"notes": ["The formation energy is relative to bcc Nb, ferromagnetic fcc Co (lower in r²SCAN than its usual form) and grey Sn.", "DFT often gives a metal weak moments that the real one lacks, so this one's may not be real."]}, "run_times": {"relaxation_and_ground_state": ["The learned potential PET-OMat, first guess at the structure, which DFT may not use (9 atoms): 9 s on 4 vCPUs (AMD EPYC).", "r²SCAN single point, 7 runs: from 9 s (9 atoms, 250 k-points, light settings) to 42 s (18 atoms, 5×5×5 k-mesh, spin-polarised, light settings) on 4 vCPUs (Intel Xeon), summing to 2.3 min.", "r²SCAN single point, 3 runs (18 atoms, spin-polarised): from 22 s (180 k-points, light settings) to 82 s (7×7×7 k-mesh) on 16 vCPUs, summing to 2.1 min.", "r²SCAN relaxation, 2 runs (9 atoms, 275 k-points): 29 s (5 steps) and 32 s (7 steps) on 4 vCPUs (Intel Xeon).", "r²SCAN relaxation (18 atoms, 150 k-points, spin-polarised, 4 steps): 66 s on 16 vCPUs (Intel Xeon).", "r²SCAN single point with band energies (18 atoms, 7×7×7 k-mesh, bands at 84 k-points, spin-polarised): 2.8 min on 16 vCPUs (Intel Xeon).", "r²SCAN single point with density of states (18 atoms, 80 k-points, 640-point k-mesh for the density of states, spin-polarised): 47 s on 16 vCPUs (Intel Xeon).", "r²SCAN+SOC single point with density of states (18 atoms, 80 k-points, 640-point k-mesh for the density of states): 1.9 min on 16 vCPUs (Intel Xeon).", "Together these used 2.6 vCPU-hours."]}}